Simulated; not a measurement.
{"material": "amorphous Sn₀.₅Ti₀.₅O₁.₄₅N₀.₃₆ on GaN", "family": "amorphous insulators on GaN and silicon carbide", "design": {"channel": "GaN", "host": "Ti", "guest": "Sn", "share": 0.5, "nitrogen": 0.2}, "what": "one periodic stack of amorphous Sn₀.₅Ti₀.₅O₁.₄₅N₀.₃₆ and GaN(0001), with two interfaces", "formula": "Ga120Sn20Ti20H18N136O65", "method": "Quenched from the melt with the learned potential PET-MAD, and partly relaxed in r²SCAN with the channel's inner planes held. The barriers use this stack's line-up, HSE06 edges for the channel, and dielectric-dependent PBE0 edges for the vibrating glass. The channel is two mirrored halves, whose backs are capped with hydrogen and face each other across a gap.", "check_against_measurements": {"summary": "Barriers for holes were compared with 18 photoemission values from three groups, mostly of simple oxides on GaN. A change of insulator within one group's values was 0.63 eV off, against 1.03 eV for predicting no change, but among the metal oxides alone it was hardly better than predicting no change. Barriers for electrons failed the same check (1.6 eV off, no better than no change), and oxynitrides, the interface's own dipole and the other properties are unchecked.", "properties": {"barrier for holes": {"bar": "missed, with an error in a change of 0.63 eV, where 0.5 was allowed and predicting no change gives 1.03", "least_change_taken_as_resolved": "0.65 eV"}}, "failed": {"barrier for electrons": "an error in a change of 1.63 eV, against a bar of 0.50 and 1.60 for predicting no change"}}, "known_limit": "Against 12 measured cases on GaN and SiC, ten of this method's conduction edges were within about 0.8 eV, as often high as low. MgO's was about 3 eV too low, and that of an oxide of Al and Ti 1.5 eV too high. So a change in the barrier for electrons between insulators was no better than predicting none.", "caveats": ["By our own rule, a cell is partly crystallised if its cations' strongest Bragg peak is over half a perfect crystal's. Glassy ones have 0.15 to 0.4 of it, and some lie between.", "The hybrid's gaps of these glasses can miss those of real films by about 2 eV either way. Silica's is 9.9 eV against a measured 8.9 (Afanas'ev and Stesmans, 2000), and MgO's barriers on GaN are 2.3 eV for holes and 0.1 for electrons, against a measured 1.2 and 2.8 (Supardan and colleagues, 2019)."], "against_photoemission": "This very pair wasn't compared. In the check's TiO₂ on GaN, the insulator's conduction edge over the channel's valence edge is 0.53 eV above one group's measured value, and the barrier for holes is 0.34 eV above one group's measured value. Nitrogen moves the valence edge, and this design may miss by another amount.", "quench_ps": 14.4, "partly_crystallised": false, "strongest_bragg_peak_of_the_cations": 0.295, "barriers_ev": {"electrons": -0.057, "holes": 0.166}, "r2scan_gap_at_one_k_point_ev": 1.924, "largest_force_left_ev_angstrom": 0.102, "structure_from_learned_potential": {"lattice_angstrom": [[9.567, 5.524, 0.0], [-9.567, 5.524, 0.0], [0.0, 0.0, 46.865]], "sites_fractional": [["Ga", 0.0038, 0.4998, 0.5974], ["Ga", 0.1652, 0.8321, 0.5969], ["Ga", 0.0029, 0.9986, 0.5992], ["Ga", 0.167, 0.3338, 0.6026], ["Ga", 0.3333, 0.6655, 0.5997], ["Ga", 0.3358, 0.1627, 0.6022], ["Ga", 0.4999, 0.4976, 0.5974], ["Ga", 0.6684, 0.8304, 0.595], ["Ga", 0.4998, 0.9947, 0.5978], ["Ga", 0.6672, 0.332, 0.5996], ["Ga", 0.8358, 0.6648, 0.5969], ["Ga", 0.8355, 0.1619, 0.5998], ["N", 0.1698, 0.6671, 0.5842], ["N", 0.3344, 0.9988, 0.5853], ["N", 0.1712, 0.1685, 0.5871], ["N", 0.3322, 0.4983, 0.5859], ["N", 0.4988, 0.8288, 0.5841], ["N", 0.5, 0.3301, 0.5856], ["N", 0.6672, 0.6621, 0.5839], ["N", 0.8367, 0.9972, 0.5841], ["N", 0.6678, 0.1648, 0.5861], ["N", 0.8337, 0.496, 0.5846], ["N", 0.0001, 0.8321, 0.5837], ["N", 0.0005, 0.33, 0.5857], ["Ga", 0.1674, 0.6668, 0.543], ["Ga", 0.3335, 0.0008, 0.5436], ["Ga", 0.168, 0.1677, 0.5448], ["Ga", 0.3322, 0.4994, 0.544], ["Ga", 0.4988, 0.8323, 0.5428], ["Ga", 0.4997, 0.3321, 0.5439], ["Ga", 0.6666, 0.6655, 0.5426], ["Ga", 0.8348, 0.0004, 0.543], ["Ga", 0.6675, 0.1669, 0.5439], ["Ga", 0.8331, 0.499, 0.5432], ["Ga", 1.0, 0.8337, 0.5428], ["Ga", 0.0005, 0.3324, 0.544], ["N", 0.0, 0.5, 0.5296], ["N", 0.1667, 0.8333, 0.5296], ["N", 0.0, 0.0, 0.5296], ["N", 0.1667, 0.3333, 0.5296], ["N", 0.3333, 0.6667, 0.5296], ["N", 0.3333, 0.1667, 0.5296], ["N", 0.5, 0.5, 0.5296], ["N", 0.6667, 0.8333, 0.5296], ["N", 0.5, 0.0, 0.5296], ["N", 0.6667, 0.3333, 0.5296], ["N", 0.8333, 0.6667, 0.5296], ["N", 0.8333, 0.1667, 0.5296], ["Ga", 0.0, 0.5, 0.4879], ["Ga", 0.1667, 0.8333, 0.4879], ["Ga", 0.0, 0.0, 0.4879], ["Ga", 0.1667, 0.3333, 0.4879], ["Ga", 0.3333, 0.6667, 0.4879], ["Ga", 0.3333, 0.1667, 0.4879], ["Ga", 0.5, 0.5, 0.4879], ["Ga", 0.6667, 0.8333, 0.4879], ["Ga", 0.5, 0.0, 0.4879], ["Ga", 0.6667, 0.3333, 0.4879], ["Ga", 0.8333, 0.6667, 0.4879], ["Ga", 0.8333, 0.1667, 0.4879], ["N", 0.1667, 0.6667, 0.4742], ["N", 0.3333, 1.0, 0.4742], ["N", 0.1667, 0.1667, 0.4742], ["N", 0.3333, 0.5, 0.4742], ["N", 0.5, 0.8333, 0.4742], ["N", 0.5, 0.3333, 0.4742], ["N", 0.6667, 0.6667, 0.4742], ["N", 0.8333, 1.0, 0.4742], ["N", 0.6667, 0.1667, 0.4742], ["N", 0.8333, 0.5, 0.4742], ["N", 0.0, 0.8333, 0.4742], ["N", 1.0, 0.3333, 0.4742], ["Ga", 0.1667, 0.6667, 0.4324], ["Ga", 0.3333, 1.0, 0.4324], ["Ga", 0.1667, 0.1667, 0.4324], ["Ga", 0.3333, 0.5, 0.4324], ["Ga", 0.5, 0.8333, 0.4324], ["Ga", 0.5, 0.3333, 0.4324], ["Ga", 0.6667, 0.6667, 0.4324], ["Ga", 0.8333, 1.0, 0.4324], ["Ga", 0.6667, 0.1667, 0.4324], ["Ga", 0.8333, 0.5, 0.4324], ["Ga", 0.0, 0.8333, 0.4324], ["Ga", 1.0, 0.3333, 0.4324], ["N", 0.0, 0.5, 0.4188], ["N", 0.1667, 0.8333, 0.4188], ["N", 0.0, 0.0, 0.4188], ["N", 0.1667, 0.3333, 0.4188], ["N", 0.3333, 0.6667, 0.4188], ["N", 0.3333, 0.1667, 0.4188], ["N", 0.5, 0.5, 0.4188], ["N", 0.6667, 0.8333, 0.4188], ["N", 0.5, 0.0, 0.4188], ["N", 0.6667, 0.3333, 0.4188], ["N", 0.8333, 0.6667, 0.4188], ["N", 0.8333, 0.1667, 0.4188], ["Ga", 0.0, 0.5, 0.377], ["Ga", 0.1667, 0.8333, 0.377], ["Ga", 0.0, 0.0, 0.377], ["Ga", 0.1667, 0.3333, 0.377], ["Ga", 0.3333, 0.6667, 0.377], ["Ga", 0.3333, 0.1667, 0.377], ["Ga", 0.5, 0.5, 0.377], ["Ga", 0.6667, 0.8333, 0.377], ["Ga", 0.5, 0.0, 0.377], ["Ga", 0.6667, 0.3333, 0.377], ["Ga", 0.8333, 0.6667, 0.377], ["Ga", 0.8333, 0.1667, 0.377], ["N", 0.1667, 0.6667, 0.3634], ["N", 0.3333, 1.0, 0.3634], ["N", 0.1667, 0.1667, 0.3634], ["N", 0.3333, 0.5, 0.3634], ["N", 0.5, 0.8333, 0.3634], ["N", 0.5, 0.3333, 0.3634], ["N", 0.6667, 0.6667, 0.3634], ["N", 0.8333, 1.0, 0.3634], ["N", 0.6667, 0.1667, 0.3634], ["N", 0.8333, 0.5, 0.3634], ["N", 0.0, 0.8333, 0.3634], ["N", 1.0, 0.3333, 0.3634], ["H", 0.3333, 1.0, 0.3416], ["H", 0.1667, 0.1667, 0.3416], ["H", 0.3333, 0.5, 0.3416], ["H", 0.5, 0.8333, 0.3416], ["H", 0.6667, 0.6667, 0.3416], ["H", 0.6667, 0.1667, 0.3416], ["H", 0.8333, 0.5, 0.3416], ["H", 0.0, 0.8333, 0.3416], ["H", 1.0, 0.3333, 0.3416], ["Ga", 0.9983, 0.4978, 0.0006], ["Ga", 0.1639, 0.8349, 0.0005], ["Ga", 0.9982, 0.0019, 0.9981], ["Ga", 0.1625, 0.3315, 0.0002], ["Ga", 0.3334, 0.671, 0.9997], ["Ga", 0.3318, 0.1669, 0.0006], ["Ga", 0.4969, 0.5035, 0.0009], ["Ga", 0.6648, 0.8334, 0.9998], ["Ga", 0.4991, 0.0025, 0.9988], ["Ga", 0.663, 0.3335, 0.9995], ["Ga", 0.8319, 0.6667, 0.0019], ["Ga", 0.8301, 0.1656, 0.9984], ["N", 0.1651, 0.6675, 0.0134], ["N", 0.3322, 0.9996, 0.0139], ["N", 0.1647, 0.1673, 0.0139], ["N", 0.3285, 0.5017, 0.0132], ["N", 0.4986, 0.8348, 0.0136], ["N", 0.496, 0.3352, 0.0139], ["N", 0.6659, 0.6682, 0.0144], ["N", 0.8315, 0.0001, 0.0129], ["N", 0.6656, 0.1675, 0.013], ["N", 0.8329, 0.499, 0.0141], ["N", 0.9979, 0.8361, 0.0137], ["N", 0.9951, 0.3309, 0.0137], ["Ga", 0.1668, 0.6669, 0.0552], ["Ga", 0.3338, 1.0, 0.0552], ["Ga", 0.1663, 0.1665, 0.0552], ["Ga", 0.3325, 0.5002, 0.0551], ["Ga", 0.4999, 0.8338, 0.0551], ["Ga", 0.4995, 0.3334, 0.0553], ["Ga", 0.6667, 0.6673, 0.0557], ["Ga", 0.8335, 0.0002, 0.0546], ["Ga", 0.6669, 0.1667, 0.0547], ["Ga", 0.8332, 0.4993, 0.0555], ["Ga", 0.0001, 0.8345, 0.0553], ["Ga", 0.9989, 0.3325, 0.0552], ["N", 0.0, 0.5, 0.0691], ["N", 0.1667, 0.8333, 0.0691], ["N", 0.0, 0.0, 0.0691], ["N", 0.1667, 0.3333, 0.0691], ["N", 0.3333, 0.6667, 0.0691], ["N", 0.3333, 0.1667, 0.0691], ["N", 0.5, 0.5, 0.0691], ["N", 0.6667, 0.8333, 0.0691], ["N", 0.5, 0.0, 0.0691], ["N", 0.6667, 0.3333, 0.0691], ["N", 0.8333, 0.6667, 0.0691], ["N", 0.8333, 0.1667, 0.0691], ["Ga", 0.0, 0.5, 0.1108], ["Ga", 0.1667, 0.8333, 0.1108], ["Ga", 0.0, 0.0, 0.1108], ["Ga", 0.1667, 0.3333, 0.1108], ["Ga", 0.3333, 0.6667, 0.1108], ["Ga", 0.3333, 0.1667, 0.1108], ["Ga", 0.5, 0.5, 0.1108], ["Ga", 0.6667, 0.8333, 0.1108], ["Ga", 0.5, 0.0, 0.1108], ["Ga", 0.6667, 0.3333, 0.1108], ["Ga", 0.8333, 0.6667, 0.1108], ["Ga", 0.8333, 0.1667, 0.1108], ["N", 0.1667, 0.6667, 0.1245], ["N", 0.3333, 1.0, 0.1245], ["N", 0.1667, 0.1667, 0.1245], ["N", 0.3333, 0.5, 0.1245], ["N", 0.5, 0.8333, 0.1245], ["N", 0.5, 0.3333, 0.1245], ["N", 0.6667, 0.6667, 0.1245], ["N", 0.8333, 1.0, 0.1245], ["N", 0.6667, 0.1667, 0.1245], ["N", 0.8333, 0.5, 0.1245], ["N", 0.0, 0.8333, 0.1245], ["N", 1.0, 0.3333, 0.1245], ["Ga", 0.1667, 0.6667, 0.1663], ["Ga", 0.3333, 1.0, 0.1663], ["Ga", 0.1667, 0.1667, 0.1663], ["Ga", 0.3333, 0.5, 0.1663], ["Ga", 0.5, 0.8333, 0.1663], ["Ga", 0.5, 0.3333, 0.1663], ["Ga", 0.6667, 0.6667, 0.1663], ["Ga", 0.8333, 1.0, 0.1663], ["Ga", 0.6667, 0.1667, 0.1663], ["Ga", 0.8333, 0.5, 0.1663], ["Ga", 0.0, 0.8333, 0.1663], ["Ga", 1.0, 0.3333, 0.1663], ["N", 0.0, 0.5, 0.1799], ["N", 0.1667, 0.8333, 0.1799], ["N", 0.0, 0.0, 0.1799], ["N", 0.1667, 0.3333, 0.1799], ["N", 0.3333, 0.6667, 0.1799], ["N", 0.3333, 0.1667, 0.1799], ["N", 0.5, 0.5, 0.1799], ["N", 0.6667, 0.8333, 0.1799], ["N", 0.5, 0.0, 0.1799], ["N", 0.6667, 0.3333, 0.1799], ["N", 0.8333, 0.6667, 0.1799], ["N", 0.8333, 0.1667, 0.1799], ["Ga", 0.0, 0.5, 0.2217], ["Ga", 0.1667, 0.8333, 0.2217], ["Ga", 0.0, 0.0, 0.2217], ["Ga", 0.1667, 0.3333, 0.2217], ["Ga", 0.3333, 0.6667, 0.2217], ["Ga", 0.3333, 0.1667, 0.2217], ["Ga", 0.5, 0.5, 0.2217], ["Ga", 0.6667, 0.8333, 0.2217], ["Ga", 0.5, 0.0, 0.2217], ["Ga", 0.6667, 0.3333, 0.2217], ["Ga", 0.8333, 0.6667, 0.2217], ["Ga", 0.8333, 0.1667, 0.2217], ["N", 0.1667, 0.6667, 0.2353], ["N", 0.3333, 1.0, 0.2353], ["N", 0.1667, 0.1667, 0.2353], ["N", 0.3333, 0.5, 0.2353], ["N", 0.5, 0.8333, 0.2353], ["N", 0.5, 0.3333, 0.2353], ["N", 0.6667, 0.6667, 0.2353], ["N", 0.8333, 1.0, 0.2353], ["N", 0.6667, 0.1667, 0.2353], ["N", 0.8333, 0.5, 0.2353], ["N", 0.0, 0.8333, 0.2353], ["N", 1.0, 0.3333, 0.2353], ["H", 0.3333, 1.0, 0.2571], ["H", 0.1667, 0.1667, 0.2571], ["H", 0.3333, 0.5, 0.2571], ["H", 0.5, 0.8333, 0.2571], ["H", 0.6667, 0.6667, 0.2571], ["H", 0.6667, 0.1667, 0.2571], ["H", 0.8333, 0.5, 0.2571], ["H", 0.0, 0.8333, 0.2571], ["H", 1.0, 0.3333, 0.2571], ["O", 0.4989, 0.9637, 0.6371], ["O", 0.8347, 0.373, 0.8332], ["O", 0.86, 0.9339, 0.8134], ["Sn", 0.3133, 0.513, 0.6678], ["N", 0.5164, 0.8586, 0.9154], ["N", 0.6302, 0.1521, 0.9027], ["Ti", 0.6492, 0.6762, 0.6607], ["Sn", 0.8025, 0.9966, 0.8707], ["N", 0.6678, 0.0273, 0.8459], ["Ti", 0.8724, 0.9246, 0.7099], ["Ti", 0.7152, 0.2495, 0.7052], ["N", 0.0181, 0.0264, 0.958], ["Sn", 0.1749, 0.5019, 0.9354], ["Sn", 0.6706, 0.972, 0.6589], ["N", 0.4987, 0.9953, 0.9584], ["O", 0.021, 0.4166, 0.7379], ["O", 0.5302, 0.4497, 0.7423], ["Sn", 0.6391, 0.4896, 0.9419], ["Ti", 0.9734, 0.6782, 0.7754], ["Ti", 0.1657, 0.8913, 0.8135], ["N", 0.0059, 0.6624, 0.6807], ["O", 0.3063, 0.3367, 0.858], ["O", 0.2883, 0.877, 0.6866], ["Sn", 0.9848, 0.653, 0.9393], ["O", 0.0573, 0.6831, 0.8102], ["Sn", 0.2917, 0.3417, 0.8994], ["O", 0.9896, 0.7949, 0.9102], ["N", 0.272, 0.1091, 0.7342], ["O", 0.024, 0.9775, 0.6375], ["O", 0.3338, 0.8331, 0.8651], ["O", 0.6721, 0.3526, 0.6398], ["Ti", 0.5351, 0.7071, 0.9331], ["O", 0.6452, 0.3359, 0.9614], ["Sn", 0.759, 0.1845, 0.8148], ["O", 0.0833, 0.6923, 0.738], ["O", 0.1755, 0.2796, 0.7508], ["O", 0.1647, 0.1429, 0.913], ["O", 0.7596, 0.1883, 0.735], ["O", 0.651, 0.7076, 0.779], ["O", 0.3879, 0.9363, 0.7463], ["O", 0.7936, 0.5094, 0.9138], ["O", 0.3056, 0.6572, 0.6394], ["O", 0.4917, 0.3642, 0.9101], ["O", 0.0161, 0.5087, 0.9602], ["O", 0.8267, 0.6465, 0.9625], ["Ti", 0.1769, 0.0219, 0.9394], ["Ti", 0.3643, 0.857, 0.9367], ["Sn", 0.1239, 0.0721, 0.7643], ["N", 0.1677, 0.3489, 0.643], ["O", 0.8004, 0.4528, 0.7106], ["O", 0.8326, 0.1535, 0.9582], ["Ti", 0.8112, 0.6809, 0.8882], ["O", 0.3433, 0.9429, 0.8052], ["Sn", 0.8395, 0.5029, 0.6598], ["O", 0.1367, 0.3304, 0.9612], ["N", 0.346, 0.3719, 0.6926], ["O", 0.6198, 0.9382, 0.7816], ["O", 0.3585, 0.5366, 0.9158], ["O", 0.7276, 0.9376, 0.6976], ["O", 0.6644, 0.6603, 0.9146], ["O", 0.8875, 0.3411, 0.682], ["Sn", 0.2127, 0.9019, 0.7249], ["Ti", 0.0003, 0.8418, 0.6616], ["O", 0.9719, 0.6566, 0.867], ["O", 0.7128, 0.5108, 0.8625], ["Ti", 0.9951, 0.157, 0.9373], ["O", 0.5246, 0.2354, 0.6952], ["N", 0.1764, 0.1035, 0.8082], ["O", 0.8301, 0.0463, 0.9117], ["O", 0.1545, 0.8268, 0.6367], ["Sn", 0.4297, 0.0532, 0.6668], ["O", 0.333, 0.6796, 0.9585], ["Ti", 0.1628, 0.692, 0.6596], ["O", 0.3101, 0.1373, 0.9618], ["Ti", 0.3336, 0.3044, 0.7293], ["N", 0.8365, 0.1252, 0.6388], ["N", 0.4925, 0.1899, 0.8545], ["O", 0.5091, 0.6683, 0.6804], ["Ti", 0.7554, 0.8917, 0.7808], ["N", 0.9113, 0.0024, 0.7512], ["O", 0.5062, 0.5331, 0.9619], ["Sn", 0.9541, 0.2157, 0.7469], ["O", 0.6452, 0.823, 0.9606], ["O", 0.9855, 0.1539, 0.7034], ["O", 0.5018, 0.5063, 0.6376], ["O", 0.6621, 0.5246, 0.6807], ["O", 0.8251, 0.8118, 0.6736], ["Ti", 0.4856, 0.9921, 0.7787], ["O", 0.7777, 0.7344, 0.7244], ["Sn", 0.9912, 0.2419, 0.6659], ["Ti", 0.6587, 0.0482, 0.932], ["O", 0.8054, 0.818, 0.8698], ["O", 0.0111, 0.5281, 0.6362], ["O", 0.1494, 0.829, 0.9604], ["O", 0.1482, 0.9249, 0.8501], ["O", 0.982, 0.1423, 0.8545], ["O", 0.097, 0.3322, 0.9091], ["Sn", 0.5022, 0.0165, 0.8694], ["O", 0.2826, 0.9499, 0.9138], ["O", 0.648, 0.8092, 0.6342], ["O", 0.1484, 0.6597, 0.915], ["O", 0.8356, 0.6644, 0.6364], ["N", 0.9311, 0.2028, 0.7934], ["Ti", 0.0235, 0.5358, 0.7128], ["O", 0.6112, 0.0808, 0.6838], ["O", 0.6069, 0.1726, 0.7898], ["N", 0.3724, 0.166, 0.6419], ["O", 0.8046, 0.6072, 0.8077], ["O", 0.7913, 0.5484, 0.7579], ["N", 0.0648, 0.8642, 0.7742], ["Sn", 0.3624, 0.2337, 0.8318], ["Ti", 0.7045, 0.5521, 0.7228], ["Sn", 0.1587, 0.8101, 0.8829], ["O", 0.1801, 0.5658, 0.6895], ["Sn", 0.6223, 0.3246, 0.8864], ["O", 0.4613, 0.372, 0.8014], ["Ti", 0.8698, 0.547, 0.837], ["Sn", 0.6264, 0.5197, 0.7839], ["O", 0.0541, 0.9199, 0.6986], ["Ti", 0.0039, 0.1141, 0.8183], ["Sn", 0.4806, 0.3451, 0.6652]]}, "structure_after_r2scan": {"lattice_angstrom": [[9.567, 5.524, 0.0], [-9.567, 5.524, 0.0], [0.0, 0.0, 46.865]], "sites_fractional": [["Ga", 0.004, 0.5007, 0.5972], ["Ga", 0.1657, 0.8327, 0.597], ["Ga", 0.0033, 0.9993, 0.5992], ["Ga", 0.1677, 0.3349, 0.6024], ["Ga", 0.3333, 0.6663, 0.5995], ["Ga", 0.3364, 0.1636, 0.6023], ["Ga", 0.5004, 0.4988, 0.5976], ["Ga", 0.6685, 0.831, 0.5952], ["Ga", 0.5003, 0.9956, 0.5976], ["Ga", 0.6675, 0.333, 0.5994], ["Ga", 0.8363, 0.6658, 0.5968], ["Ga", 0.8359, 0.1627, 0.5995], ["N", 0.1699, 0.6679, 0.5842], ["N", 0.3348, 0.9995, 0.5854], ["N", 0.1716, 0.1693, 0.5871], ["N", 0.333, 0.4995, 0.586], ["N", 0.4993, 0.8296, 0.5842], ["N", 0.5003, 0.3314, 0.5857], ["N", 0.6676, 0.6631, 0.5841], ["N", 0.8368, 0.9975, 0.5842], ["N", 0.6681, 0.1657, 0.586], ["N", 0.834, 0.497, 0.5846], ["N", 0.0008, 0.833, 0.5838], ["N", 0.0013, 0.3312, 0.5857], ["Ga", 0.1675, 0.667, 0.543], ["Ga", 0.3336, 0.0009, 0.5436], ["Ga", 0.1681, 0.1679, 0.5447], ["Ga", 0.3323, 0.4995, 0.544], ["Ga", 0.4989, 0.8324, 0.5429], ["Ga", 0.4996, 0.3323, 0.5439], ["Ga", 0.6666, 0.6657, 0.5426], ["Ga", 0.8348, 0.0004, 0.543], ["Ga", 0.6674, 0.1671, 0.5438], ["Ga", 0.8332, 0.4992, 0.5431], ["Ga", 0.0001, 0.8338, 0.5428], ["Ga", 0.0006, 0.3326, 0.5439], ["N", 0.0, 0.5, 0.5296], ["N", 0.1667, 0.8333, 0.5296], ["N", 0.0, 0.0, 0.5296], ["N", 0.1667, 0.3333, 0.5296], ["N", 0.3333, 0.6667, 0.5296], ["N", 0.3333, 0.1667, 0.5296], ["N", 0.5, 0.5, 0.5296], ["N", 0.6667, 0.8333, 0.5296], ["N", 0.5, 0.0, 0.5296], ["N", 0.6667, 0.3333, 0.5296], ["N", 0.8333, 0.6667, 0.5296], ["N", 0.8333, 0.1667, 0.5296], ["Ga", 0.0, 0.5, 0.4879], ["Ga", 0.1667, 0.8333, 0.4879], ["Ga", 0.0, 0.0, 0.4879], ["Ga", 0.1667, 0.3333, 0.4879], ["Ga", 0.3333, 0.6667, 0.4879], ["Ga", 0.3333, 0.1667, 0.4879], ["Ga", 0.5, 0.5, 0.4879], ["Ga", 0.6667, 0.8333, 0.4879], ["Ga", 0.5, 0.0, 0.4879], ["Ga", 0.6667, 0.3333, 0.4879], ["Ga", 0.8333, 0.6667, 0.4879], ["Ga", 0.8333, 0.1667, 0.4879], ["N", 0.1667, 0.6667, 0.4742], ["N", 0.3333, 1.0, 0.4742], ["N", 0.1667, 0.1667, 0.4742], ["N", 0.3333, 0.5, 0.4742], ["N", 0.5, 0.8333, 0.4742], ["N", 0.5, 0.3333, 0.4742], ["N", 0.6667, 0.6667, 0.4742], ["N", 0.8333, 1.0, 0.4742], ["N", 0.6667, 0.1667, 0.4742], ["N", 0.8333, 0.5, 0.4742], ["N", 0.0, 0.8333, 0.4742], ["N", 1.0, 0.3333, 0.4742], ["Ga", 0.1667, 0.6667, 0.4324], ["Ga", 0.3333, 1.0, 0.4324], ["Ga", 0.1667, 0.1667, 0.4324], ["Ga", 0.3333, 0.5, 0.4324], ["Ga", 0.5, 0.8333, 0.4324], ["Ga", 0.5, 0.3333, 0.4324], ["Ga", 0.6667, 0.6667, 0.4324], ["Ga", 0.8333, 1.0, 0.4324], ["Ga", 0.6667, 0.1667, 0.4324], ["Ga", 0.8333, 0.5, 0.4324], ["Ga", 0.0, 0.8333, 0.4324], ["Ga", 1.0, 0.3333, 0.4324], ["N", 0.0, 0.5, 0.4188], ["N", 0.1667, 0.8333, 0.4188], ["N", 0.0, 0.0, 0.4188], ["N", 0.1667, 0.3333, 0.4188], ["N", 0.3333, 0.6667, 0.4188], ["N", 0.3333, 0.1667, 0.4188], ["N", 0.5, 0.5, 0.4188], ["N", 0.6667, 0.8333, 0.4188], ["N", 0.5, 0.0, 0.4188], ["N", 0.6667, 0.3333, 0.4188], ["N", 0.8333, 0.6667, 0.4188], ["N", 0.8333, 0.1667, 0.4188], ["Ga", 0.0, 0.5, 0.377], ["Ga", 0.1667, 0.8333, 0.377], ["Ga", 0.0, 0.0, 0.377], ["Ga", 0.1667, 0.3333, 0.377], ["Ga", 0.3333, 0.6667, 0.377], ["Ga", 0.3333, 0.1667, 0.377], ["Ga", 0.5, 0.5, 0.377], ["Ga", 0.6667, 0.8333, 0.377], ["Ga", 0.5, 0.0, 0.377], ["Ga", 0.6667, 0.3333, 0.377], ["Ga", 0.8333, 0.6667, 0.377], ["Ga", 0.8333, 0.1667, 0.377], ["N", 0.1667, 0.6667, 0.3634], ["N", 0.3333, 1.0, 0.3634], ["N", 0.1667, 0.1667, 0.3634], ["N", 0.3333, 0.5, 0.3634], ["N", 0.5, 0.8333, 0.3634], ["N", 0.5, 0.3333, 0.3634], ["N", 0.6667, 0.6667, 0.3634], ["N", 0.8333, 1.0, 0.3634], ["N", 0.6667, 0.1667, 0.3634], ["N", 0.8333, 0.5, 0.3634], ["N", 0.0, 0.8333, 0.3634], ["N", 1.0, 0.3333, 0.3634], ["H", 0.3333, 1.0, 0.3416], ["H", 0.1667, 0.1667, 0.3416], ["H", 0.3333, 0.5, 0.3416], ["H", 0.5, 0.8333, 0.3416], ["H", 0.6667, 0.6667, 0.3416], ["H", 0.6667, 0.1667, 0.3416], ["H", 0.8333, 0.5, 0.3416], ["H", 0.0, 0.8333, 0.3416], ["H", 1.0, 0.3333, 0.3416], ["Ga", 0.9992, 0.4989, 0.0006], ["Ga", 0.1646, 0.8358, 0.0006], ["Ga", 0.9992, 0.0032, 0.9981], ["Ga", 0.1636, 0.3328, 0.0003], ["Ga", 0.3345, 0.672, 0.9998], ["Ga", 0.3324, 0.1676, 0.0009], ["Ga", 0.4979, 0.5044, 0.0009], ["Ga", 0.6657, 0.8339, 0.0001], ["Ga", 0.5004, 0.0033, 0.9989], ["Ga", 0.6641, 0.3349, 0.9997], ["Ga", 0.8328, 0.6676, 0.002], ["Ga", 0.8312, 0.1665, 0.9984], ["N", 0.1662, 0.6684, 0.0134], ["N", 0.3332, 0.0002, 0.0138], ["N", 0.1656, 0.1685, 0.0139], ["N", 0.3297, 0.5028, 0.0132], ["N", 0.4996, 0.8356, 0.0137], ["N", 0.4969, 0.3362, 0.0138], ["N", 0.6668, 0.6688, 0.0144], ["N", 0.8324, 0.0012, 0.013], ["N", 0.667, 0.1688, 0.0129], ["N", 0.834, 0.5, 0.0141], ["N", 0.9989, 0.8372, 0.0137], ["N", 0.9961, 0.332, 0.0136], ["Ga", 0.1668, 0.667, 0.0552], ["Ga", 0.3338, 1.0, 0.0553], ["Ga", 0.1663, 0.1666, 0.0552], ["Ga", 0.3326, 0.5003, 0.0552], ["Ga", 0.5, 0.8339, 0.0552], ["Ga", 0.4996, 0.3336, 0.0553], ["Ga", 0.6668, 0.6673, 0.0557], ["Ga", 0.8336, 0.0004, 0.0547], ["Ga", 0.667, 0.1668, 0.0548], ["Ga", 0.8334, 0.4995, 0.0555], ["Ga", 0.0001, 0.8346, 0.0553], ["Ga", 0.9989, 0.3326, 0.0552], ["N", 0.0, 0.5, 0.0691], ["N", 0.1667, 0.8333, 0.0691], ["N", 0.0, 0.0, 0.0691], ["N", 0.1667, 0.3333, 0.0691], ["N", 0.3333, 0.6667, 0.0691], ["N", 0.3333, 0.1667, 0.0691], ["N", 0.5, 0.5, 0.0691], ["N", 0.6667, 0.8333, 0.0691], ["N", 0.5, 0.0, 0.0691], ["N", 0.6667, 0.3333, 0.0691], ["N", 0.8333, 0.6667, 0.0691], ["N", 0.8333, 0.1667, 0.0691], ["Ga", 0.0, 0.5, 0.1108], ["Ga", 0.1667, 0.8333, 0.1108], ["Ga", 0.0, 0.0, 0.1108], ["Ga", 0.1667, 0.3333, 0.1108], ["Ga", 0.3333, 0.6667, 0.1108], ["Ga", 0.3333, 0.1667, 0.1108], ["Ga", 0.5, 0.5, 0.1108], ["Ga", 0.6667, 0.8333, 0.1108], ["Ga", 0.5, 0.0, 0.1108], ["Ga", 0.6667, 0.3333, 0.1108], ["Ga", 0.8333, 0.6667, 0.1108], ["Ga", 0.8333, 0.1667, 0.1108], ["N", 0.1667, 0.6667, 0.1245], ["N", 0.3333, 1.0, 0.1245], ["N", 0.1667, 0.1667, 0.1245], ["N", 0.3333, 0.5, 0.1245], ["N", 0.5, 0.8333, 0.1245], ["N", 0.5, 0.3333, 0.1245], ["N", 0.6667, 0.6667, 0.1245], ["N", 0.8333, 1.0, 0.1245], ["N", 0.6667, 0.1667, 0.1245], ["N", 0.8333, 0.5, 0.1245], ["N", 0.0, 0.8333, 0.1245], ["N", 1.0, 0.3333, 0.1245], ["Ga", 0.1667, 0.6667, 0.1663], ["Ga", 0.3333, 1.0, 0.1663], ["Ga", 0.1667, 0.1667, 0.1663], ["Ga", 0.3333, 0.5, 0.1663], ["Ga", 0.5, 0.8333, 0.1663], ["Ga", 0.5, 0.3333, 0.1663], ["Ga", 0.6667, 0.6667, 0.1663], ["Ga", 0.8333, 1.0, 0.1663], ["Ga", 0.6667, 0.1667, 0.1663], ["Ga", 0.8333, 0.5, 0.1663], ["Ga", 0.0, 0.8333, 0.1663], ["Ga", 1.0, 0.3333, 0.1663], ["N", 0.0, 0.5, 0.1799], ["N", 0.1667, 0.8333, 0.1799], ["N", 0.0, 0.0, 0.1799], ["N", 0.1667, 0.3333, 0.1799], ["N", 0.3333, 0.6667, 0.1799], ["N", 0.3333, 0.1667, 0.1799], ["N", 0.5, 0.5, 0.1799], ["N", 0.6667, 0.8333, 0.1799], ["N", 0.5, 0.0, 0.1799], ["N", 0.6667, 0.3333, 0.1799], ["N", 0.8333, 0.6667, 0.1799], ["N", 0.8333, 0.1667, 0.1799], ["Ga", 0.0, 0.5, 0.2217], ["Ga", 0.1667, 0.8333, 0.2217], ["Ga", 0.0, 0.0, 0.2217], ["Ga", 0.1667, 0.3333, 0.2217], ["Ga", 0.3333, 0.6667, 0.2217], ["Ga", 0.3333, 0.1667, 0.2217], ["Ga", 0.5, 0.5, 0.2217], ["Ga", 0.6667, 0.8333, 0.2217], ["Ga", 0.5, 0.0, 0.2217], ["Ga", 0.6667, 0.3333, 0.2217], ["Ga", 0.8333, 0.6667, 0.2217], ["Ga", 0.8333, 0.1667, 0.2217], ["N", 0.1667, 0.6667, 0.2353], ["N", 0.3333, 1.0, 0.2353], ["N", 0.1667, 0.1667, 0.2353], ["N", 0.3333, 0.5, 0.2353], ["N", 0.5, 0.8333, 0.2353], ["N", 0.5, 0.3333, 0.2353], ["N", 0.6667, 0.6667, 0.2353], ["N", 0.8333, 1.0, 0.2353], ["N", 0.6667, 0.1667, 0.2353], ["N", 0.8333, 0.5, 0.2353], ["N", 0.0, 0.8333, 0.2353], ["N", 1.0, 0.3333, 0.2353], ["H", 0.3333, 1.0, 0.2571], ["H", 0.1667, 0.1667, 0.2571], ["H", 0.3333, 0.5, 0.2571], ["H", 0.5, 0.8333, 0.2571], ["H", 0.6667, 0.6667, 0.2571], ["H", 0.6667, 0.1667, 0.2571], ["H", 0.8333, 0.5, 0.2571], ["H", 0.0, 0.8333, 0.2571], ["H", 1.0, 0.3333, 0.2571], ["O", 0.5014, 0.9671, 0.6371], ["O", 0.8392, 0.3768, 0.8324], ["O", 0.8662, 0.9391, 0.8132], ["Sn", 0.3147, 0.5154, 0.6679], ["N", 0.5207, 0.8617, 0.9155], ["N", 0.6311, 0.1563, 0.9025], ["Ti", 0.6508, 0.6795, 0.6611], ["Sn", 0.8061, 0.0025, 0.8704], ["N", 0.6731, 0.0353, 0.8459], ["Ti", 0.874, 0.9253, 0.7097], ["Ti", 0.7183, 0.253, 0.7053], ["N", 0.0206, 0.0294, 0.9579], ["Sn", 0.1772, 0.5053, 0.9353], ["Sn", 0.6726, 0.976, 0.6588], ["N", 0.503, 0.9981, 0.9585], ["O", 0.0208, 0.4196, 0.7382], ["O", 0.5324, 0.4516, 0.7428], ["Sn", 0.6418, 0.4922, 0.9418], ["Ti", 0.9757, 0.6813, 0.7765], ["Ti", 0.1693, 0.8954, 0.814], ["N", 0.0063, 0.6624, 0.681], ["O", 0.3091, 0.3396, 0.8582], ["O", 0.2898, 0.8787, 0.6861], ["Sn", 0.9876, 0.6567, 0.9394], ["O", 0.0611, 0.6873, 0.8112], ["Sn", 0.2942, 0.3458, 0.8994], ["O", 0.993, 0.7985, 0.9103], ["N", 0.2771, 0.1102, 0.7346], ["O", 0.0222, 0.98, 0.6376], ["O", 0.3388, 0.8382, 0.8652], ["O", 0.6727, 0.3555, 0.6396], ["Ti", 0.5404, 0.7101, 0.9333], ["O", 0.6487, 0.3399, 0.9615], ["Sn", 0.759, 0.1878, 0.8139], ["O", 0.0871, 0.699, 0.7381], ["O", 0.1796, 0.2821, 0.7502], ["O", 0.1688, 0.1484, 0.9135], ["O", 0.7615, 0.1885, 0.735], ["O", 0.6529, 0.7138, 0.7798], ["O", 0.391, 0.9364, 0.7459], ["O", 0.7969, 0.5135, 0.9137], ["O", 0.3059, 0.6594, 0.6394], ["O", 0.4941, 0.3679, 0.91], ["O", 0.0186, 0.5118, 0.9601], ["O", 0.829, 0.6483, 0.9626], ["Ti", 0.1801, 0.0259, 0.9395], ["Ti", 0.3696, 0.8598, 0.9367], ["Sn", 0.126, 0.0733, 0.764], ["N", 0.1698, 0.353, 0.6431], ["O", 0.8015, 0.4542, 0.7119], ["O", 0.8342, 0.1536, 0.9582], ["Ti", 0.8164, 0.6867, 0.8881], ["O", 0.3477, 0.9478, 0.8052], ["Sn", 0.8411, 0.5046, 0.6594], ["O", 0.1388, 0.3335, 0.9612], ["N", 0.3491, 0.3746, 0.6929], ["O", 0.6258, 0.9477, 0.7828], ["O", 0.361, 0.5396, 0.9159], ["O", 0.7283, 0.9354, 0.6969], ["O", 0.6689, 0.6643, 0.9145], ["O", 0.8869, 0.3429, 0.6819], ["Sn", 0.2175, 0.9051, 0.7243], ["Ti", 0.0033, 0.8449, 0.6613], ["O", 0.9771, 0.6609, 0.8674], ["O", 0.7184, 0.5162, 0.8623], ["Ti", 0.9978, 0.1606, 0.9374], ["O", 0.5268, 0.2386, 0.6951], ["N", 0.18, 0.1098, 0.808], ["O", 0.8324, 0.0505, 0.9113], ["O", 0.1551, 0.8279, 0.6367], ["Sn", 0.4328, 0.0565, 0.6668], ["O", 0.3359, 0.6827, 0.9585], ["Ti", 0.1642, 0.6926, 0.6594], ["O", 0.3131, 0.1386, 0.962], ["Ti", 0.3367, 0.3063, 0.7291], ["N", 0.8373, 0.129, 0.6387], ["N", 0.4969, 0.1967, 0.8541], ["O", 0.5094, 0.6689, 0.6808], ["Ti", 0.7601, 0.8982, 0.781], ["N", 0.9148, 0.006, 0.751], ["O", 0.5082, 0.5344, 0.9619], ["Sn", 0.9573, 0.2184, 0.7463], ["O", 0.6483, 0.8235, 0.9609], ["O", 0.9853, 0.1556, 0.703], ["O", 0.5027, 0.5088, 0.6379], ["O", 0.6655, 0.5274, 0.6807], ["O", 0.8284, 0.8108, 0.6739], ["Ti", 0.4885, 0.9965, 0.7783], ["O", 0.7776, 0.7373, 0.7248], ["Sn", 0.9927, 0.2449, 0.6655], ["Ti", 0.662, 0.0531, 0.9317], ["O", 0.81, 0.8245, 0.87], ["O", 0.0111, 0.5285, 0.6361], ["O", 0.1499, 0.8315, 0.9606], ["O", 0.1532, 0.931, 0.8506], ["O", 0.9867, 0.1469, 0.8543], ["O", 0.099, 0.3361, 0.909], ["Sn", 0.506, 0.0232, 0.8687], ["O", 0.2862, 0.9534, 0.9139], ["O", 0.6509, 0.8125, 0.6347], ["O", 0.1516, 0.6628, 0.915], ["O", 0.8381, 0.6662, 0.6363], ["N", 0.9309, 0.2039, 0.7929], ["Ti", 0.0258, 0.5419, 0.7133], ["O", 0.6113, 0.0805, 0.6846], ["O", 0.6073, 0.1789, 0.7891], ["N", 0.3728, 0.1673, 0.6422], ["O", 0.8087, 0.6118, 0.808], ["O", 0.7946, 0.5547, 0.7584], ["N", 0.0631, 0.8666, 0.776], ["Sn", 0.365, 0.2384, 0.8315], ["Ti", 0.7058, 0.5545, 0.7229], ["Sn", 0.1638, 0.814, 0.883], ["O", 0.1822, 0.5695, 0.6898], ["Sn", 0.6259, 0.3304, 0.8861], ["O", 0.4669, 0.3829, 0.8023], ["Ti", 0.8756, 0.5513, 0.8371], ["Sn", 0.63, 0.5268, 0.784], ["O", 0.0558, 0.9217, 0.6988], ["Ti", 0.008, 0.12, 0.8179], ["Sn", 0.4832, 0.3475, 0.6649]]}, "definitions": "The barrier for holes is the channel's valence edge less the insulator's, and that for electrons is the insulator's conduction edge less the channel's. By our own rule, the glass's valence edge passes over one filled level for every 20 anions, which in oxides usually puts it 0.2 to 0.7 eV under the highest, and with nitrogen can put it further. Its conduction edge passes over up to as many empty levels that are spread over fewer than ten atoms.", "run_times": ["r²SCAN and HSE06 on the channel's crystal (4 atoms): 11 s on 16 vCPUs (Intel Xeon).", "melt, quench and vibrations of the glass with PET-MAD, 6 runs (107 atoms): 877 to 2,845 s each on 4 vCPUs (AMD EPYC, Intel Xeon).", "r²SCAN relaxation of the glass in the DFT code, 6 runs (107 atoms): 274 to 1,668 s each on 16 vCPUs (AMD EPYC, Intel Xeon).", "levels of the glass in the DFT code, once with HSE06 and twice with dielectric-dependent PBE0, 6 runs (107 atoms): 598 to 853 s each on 16 vCPUs (Intel Xeon).", "melt and quench of the insulator on the channel with PET-MAD, 10 runs (289 atoms): 1,271 to 1,899 s each on 16 vCPUs (AMD EPYC).", "r²SCAN relaxation of the stack in the DFT code, 10 runs (379 atoms): 464 to 1,783 s each on 16 vCPUs (AMD EPYC, Intel Xeon)."]}